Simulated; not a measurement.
{"formula": "ScMgZnSn", "space_group": "Pmmm", "property": "Mössbauer parameters", "of": {"nucleus": "119Sn"}, "method": {"name": "r²SCAN", "program": "dft", "known_error": "In our tests its isomer shifts missed 27 measured ones by 0.12 mm/s on average, and its splittings were typically a quarter off, and too large for tin(II)."}, "notes": ["The parameters are for atoms at rest. Velocities are for the γ ray of 23.87 keV. The splitting has the sign of eQVzz, for the excited level's tabulated quadrupole moment Q of −132 mb (Stone, IAEA, INDC(NDS)-0833, 2021).", "The isomer shift is against CaSnO₃ or SnO₂, from the density at the nucleus by a straight line that is fitted to the measured shifts of 27 sites. How well it ranks similar crystals hasn't been tested.", "Spin–orbit coupling is left out, which can move the gradients at and beside Sn. In our tests it moved some heavy elements' by next to nothing, and Bi's in Bi₂Se₃ by over half."], "values": {"sites": {"Sn": {"isomer_shift_mm_per_s": 1.84, "quadrupole_splitting_mm_per_s": -1.44, "Vzz_1e21_V_per_m2": 16.4, "asymmetry": 0.59, "Vzz_axis": "along c"}}}, "structure": {"cell": {"a": 4.16, "b": 4.301, "c": 4.434}, "sites": [["Sc", "1a", 0, 0, 0], ["Mg", "1g", 0, 0.5, 0.5], ["Zn", "1d", 0.5, 0, 0.5], ["Sn", "1f", 0.5, 0.5, 0]], "relaxed_in": "r²SCAN", "starting_structure": "a calculated one from the Alexandria database"}, "ground_state": {"method": "r²SCAN", "program": "dft", "energy_above_hull_meV_per_atom": 29, "magnetic_order": "none"}, "notes_on_the_results": {"notes": ["By Löwdin's projections, Sn's valence shell holds 1.58 s and 3.77 p electrons, of which the p orbital along the axis of Vzz holds 1.21 electrons, and the two across it 1.28 each on average. These counts move charge from anions to cations, so they compare only between sites with like neighbours, and to about 0.03 electron. In our tests an imbalance of under 0.2 electron followed the gradient poorly. In a few test crystals an s electron was worth about +3.6 mm/s of shift, and a p electron −0.4."]}, "run_times": {"this_property": ["r²SCAN single point with electric field gradients, 2 runs (4 atoms): 12 s (4,732 k-points) and 23 s (12,312 k-points) on 16 vCPUs (AMD EPYC).", "r²SCAN single point (4 atoms, 2,640 k-points): 29 s on 4 vCPUs (AMD EPYC).", "Together these used 11 vCPU-minutes."]}}